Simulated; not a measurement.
{"formula": "Co2TiAl", "space_group": "Fm-3m", "property": "relaxed structure and ground state", "method": {"name": "HSEsol", "program": "dft", "in_general": "The crystal is relaxed with density functional theory in a plane-wave PAW code, using HSEsol, a hybrid of PBEsol with a quarter of exact exchange at short range, with spin. DFT starts from a learned potential's guess (PET-MAD or PET-OMat) where that lies near the starting structure, and from the starting structure too where the guess goes far. A few collinear magnetic orders are tried wherever a moment survives, and the relaxation keeps the starting symmetry unless such an order lowers it. All this is at 0 K, for perfectly ordered crystals, without zero-point energy, spin–orbit coupling, a Hubbard U or long-range dispersion forces. Here r²SCAN relaxes each crystal first and searches its magnetic orders. HSEsol then relaxes it again on a coarser k-mesh, and its energy is corrected to the usual mesh by the change that r²SCAN shows between the two. In HSE06, where we tested it, that leaves an error of about 2 meV per atom in an insulator, and up to 20 in a metal. Where both functionals give a crystal no moments and a gap of over 0.15 eV, and r²SCAN shows that the coarser mesh displaces its structure, that is corrected in the same way.", "caveats": ["In a magnetic alloy or element, HSEsol has several states of the d orbitals, and one of lower symmetry may lie below this one. In our tests in HSE06 one did in four of eight such metals, by 0.04 to 0.21 eV per atom.", "The hcp Co that was compared keeps the crystal's symmetry. In our tests in HSE06, a state of its d orbitals with lower symmetry lay up to 0.11 eV per atom below that, though still above fcc Co.", "HSEsol keeps HSE06's screening length, which HSE06's authors chose partly by its agreement with 13 solids' measured band gaps."]}, "notes": ["In a magnetic alloy or element, HSEsol has several states of the d orbitals, and one of lower symmetry may lie below this one. In our tests in HSE06 one did in four of eight such metals, by 0.04 to 0.21 eV per atom.", "HSEsol began from r²SCAN's result, and ran on a coarser k-mesh. Its energy is corrected to the usual mesh by the change that r²SCAN shows between the two, which in a metal leaves it uncertain by 5 to 20 meV per atom.", "The hcp Co that was compared keeps the crystal's symmetry. In our tests in HSE06, a state of its d orbitals with lower symmetry lay up to 0.11 eV per atom below that, though still above fcc Co."], "structure": {"cell": {"a": 5.811}, "sites": [["Co", "8c", 0.25, 0.25, 0.25], ["Ti", "4a", 0, 0, 0], ["Al", "4b", 0.5, 0.5, 0.5]], "relaxed_in": "HSEsol", "starting_structure": "a calculated one from the Materials Project", "before_relaxation": {"space_group": "Fm-3m", "cell": {"a": 5.799}, "sites": [["Co", "8c", 0.25, 0.25, 0.25], ["Ti", "4a", 0, 0, 0], ["Al", "4b", 0.5, 0.5, 0.5]]}}, "values": {"volume_Å3_per_atom": 12.27, "density_g_per_cm3": 6.52, "formation_energy_eV_per_atom": -0.644, "band_gap_eV": 0.0, "magnetic_order": "antiferromagnetic", "net_spin_moment_μB_per_formula_unit": 0.0, "largest_atomic_spin_moment_μB": 1.47}, "notes_on_the_results": {"notes": ["Relaxed Co₂TiAl: space group Fm-3m, 4 atoms in the primitive cell, 12.27 Å³ per atom, 6.52 g/cm³", "Neighbours: Co has 4 Al at 2.52 Å, 4 Ti at 2.52 Å and 6 Co at 2.91 Å. Ti has 8 Co at 2.52 Å and 6 Al at 2.91 Å. Al has 8 Co at 2.52 Å and 6 Ti at 2.91 Å.", "Formation energy: −0.644 eV per atom, from ferromagnetic fcc Co (space group Fm-3m; HSEsol puts this form 172 meV per atom lower than hcp Co), ω-Ti (space group P6/mmm, ferrimagnetic in the lowest state that our search found in HSEsol, unlike the real metal; HSEsol puts this form 27 meV per atom lower than hcp Ti) and fcc Al (space group Fm-3m).", "Magnetism: antiferromagnetic, with no net moment. Spins are opposed in 1/3 of the Co–Co pairs at 2.91 Å and in 2/3 at 4.11 Å. The spins form alternating (100) layers, 2.9 Å apart. The moments within atomic spheres, whose radii are about 0.4 of each atom's shortest bond and so grow with it, are Co ±1.47 μB. This order is the lowest that a search in r²SCAN found from nine collinear starts. In r²SCAN itself, the best order with opposed spins lies 23 meV per Co below parallel spins.", "This order strains the crystal by up to 2.1%, which is averaged out in the structure above.", "r²SCAN had relaxed the crystal to 12.31 Å³ per atom.", "Band gap (HSEsol): none, so it is a metal."]}, "run_times": {"this_calculation": ["r²SCAN single point, 16 runs: from 3 s (4 atoms, 9×9×9 k-mesh, light settings) to 38 s (8 atoms, 864 k-points, spin-polarised) on 4 vCPUs, summing to 4.9 min.", "r²SCAN relaxation (4 atoms, 9×9×9 k-mesh, spin-polarised, 5 steps): 8 s on 4 vCPUs (AMD EPYC).", "r²SCAN relaxation, 3 runs (spin-polarised): from 6 s (8 atoms, 392 k-points, 6 steps) to 8 s (8 atoms, 864 k-points, 5 steps) on 16 vCPUs (AMD EPYC), summing to 22 s.", "r²SCAN single point (4 atoms, 9×9×9 k-mesh, spin-polarised, light settings): 48 s on 4 vCPUs (Intel Xeon).", "HSEsol single point, 6 runs (spin-polarised): from 25 s (4 atoms, 432 k-points) to 4.1 min (8 atoms, 216 k-points) on 16 vCPUs, summing to 8.4 min.", "HSEsol relaxation (8 atoms, 216 k-points, spin-polarised, 4 steps): 16 min on 16 vCPUs (AMD EPYC).", "Together these used 7.0 vCPU-hours."]}}